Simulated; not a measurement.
{"formula": "V2MoTe6", "space_group": "C2/m", "property": "orbital make-up of the electronic states", "method": {"name": "r²SCAN+rVV10, with Löwdin's projections of the states", "program": "our DFT code", "known_error": "In our tests on 61 crystals, our DFT code and VASP agreed within 0.05 eV on a centre and 1 point on a share nine times in ten, but another choice of orbitals often changes a share by 10 to 60% of itself, and typically moves a centre by 0.1 eV, or by 0.3 for an early metal's d and 0.7 for a metal's p."}, "notes": ["Our DFT code projects the states on free atoms' orbitals, made orthogonal by Löwdin's method, and our own script averages over energy, so counts and shares are approximate.", "A shell's centre is the mean energy of the middle 80% of its filled states, over all its element's atoms, and its marks are the means around their 10% and 90% points. Its count includes its share of the bonds, so a formally empty shell has one too.", "Energies are from the Fermi level, and states are counted down to −17 eV. A shell may have gaps between its marks, so its centre is a mean and needn't be a level. Weight in a distant band can pull a mark far out, and the centre too.", "Densities of states are of both spins, and are converged to about 5%, except beside narrow peaks and in dips. Those at the Fermi level are averaged over about 0.1 eV, so beside a steep edge they take in its tail.", "The rest of the states lies in shells that aren't named, such as most elements' outer s, or in no orbital, as between the atoms. Most metals' empty p shells aren't projected on, so their neighbours' counts and shares take in part of that weight.", "These states are calculated without spin–orbit coupling, which would split Te 5p.", "The remaining notes are on the crystal's structure and ground state.", "r²SCAN+rVV10 can give a metal moments that are too large, or that the real one lacks, and can choose the wrong order."], "caution": "The crystal's structure or ground state is in some doubt; see the notes after the results.", "values": {"filled_shells": {"V 3d": {"electrons_per_atom": 3.9, "centre_eV": -1.88, "lower_mark_eV": -4.7, "upper_mark_eV": -0.5}, "Mo 4d": {"electrons_per_atom": 5.4, "centre_eV": -2.51, "lower_mark_eV": -6.1, "upper_mark_eV": -0.6}, "Te 5s": {"electrons_per_atom": 1.8, "centre_eV": -11.38, "lower_mark_eV": -12.5, "upper_mark_eV": -7.6}, "Te 5p": {"electrons_per_atom": 4.2, "centre_eV": -3.06, "lower_mark_eV": -5.1, "upper_mark_eV": -1.0}}, "states_at_the_fermi_level_per_eV_per_atom": 0.18, "mean_states_per_eV_per_atom_in_ranges_from_the_fermi_level": {"−1.5 to 0 eV": 0.69, "−0.3 to 0 eV": 0.34, "0 to 0.3 eV": 0.54, "0 to 1.5 eV": 0.6}, "shares_at_the_fermi_level_percent": {"V 3d": 38, "Te 5p": 38, "Mo 4d": 21, "Te 5s": 1, "the rest": 2}, "states_at_the_fermi_level_per_eV_per_atom_of_its_element": {"V 3d": 0.31, "Mo 4d": 0.35, "Te 5s": 0.002, "Te 5p": 0.1}}, "structure": {"cell": {"a": 17.423, "b": 3.571, "c": 8.149, "beta": 113.23}, "sites": [["V", "4i", 0.3482, 0, 0.6988], ["Mo", "2a", 0, 0, 0], ["Te", "4i", 0.1687, 0, 0.0764], ["Te", "4i", 0.1729, 0, 0.5685], ["Te", "4i", 0.495, 0, 0.2528]], "relaxed_in": "r²SCAN+rVV10", "starting_structure": "a calculated one from the Alexandria database"}, "ground_state": {"method": "r²SCAN+rVV10", "program": "our DFT code", "energy_above_hull_meV_per_atom": 122, "magnetic_order": "antiferromagnetic"}, "notes_on_the_results": {"notes": ["Within 1.5 eV of the Fermi level the density of states, per eV and atom and averaged over about 0.1 eV, is highest (1.02) at −0.70 eV. Within 1.5 eV of the Fermi level it is lowest (0.18) at the Fermi level.", "The remaining notes are on the crystal's structure and ground state.", "Against the structure on which the magnetic orders were first compared, the lowest one's relaxation shifts atoms by up to 0.11 Å.", "The ground state's bands, in r²SCAN+rVV10, touch or overlap only slightly, and that functional can close a real gap."]}, "run_times": {"this_property": ["Our DFT code, r²SCAN+rVV10 single point with density of states (9 atoms, 500 k-points, 3,249-point k-mesh for the density of states, spin-polarised): 6.1 min on 16 vCPUs (AMD EPYC)."]}}